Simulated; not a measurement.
{"formula": "CoRh2Ge4", "space_group": "C2/m", "property": "Bader charges", "method": {"name": "r²SCAN, with Bader's analysis of the density", "program": "our DFT code", "known_error": "In our tests on over 100 crystals, our DFT code's and VASP's mean charges of an element differed by 0.01 e in the median, and by about 0.3 e at most, in perchlorates, where our DFT code's match a calculation with all the electrons."}, "notes": ["A Bader charge is not an oxidation state: in a salt it's usually smaller, and in an alloy it also counts how the atoms share the space.", "Our own script averages the atoms' charges, and gives any maximum of the density on a bond between two like atoms of a non-metal or metalloid to those atoms.", "Electrons between the atoms, as in an electride, count as an atom's unless the density has a maximum there.", "The remaining notes are on the crystal's structure and ground state.", "r²SCAN puts the magnetic metals Cr, Fe and Co too low in energy beside many of their compounds, so one that has been made can seem unstable, most of all where that element is among its competing phases."], "caution": "The crystal's structure or ground state is in some doubt; see the notes after the results.", "structure": {"cell": {"a": 11.916, "b": 3.337, "c": 6.274, "beta": 115.74}, "sites": [["Co", "2a", 0, 0, 0], ["Rh", "4i", 0.2566, 0, 0.3084], ["Ge", "4i", 0.1499, 0, 0.8532], ["Ge", "4i", 0.4095, 0, 0.7135]], "relaxed_in": "r²SCAN", "starting_structure": "a calculated one from the Alexandria database"}, "values": {"mean_charges_e": {"Co": -0.24, "Rh": -0.51, "Ge": 0.32}, "mean_basin_volumes_Å3": {"Co": 12.0, "Rh": 17.4, "Ge": 16.4}}, "ground_state": {"method": "r²SCAN", "program": "our DFT code", "energy_above_hull_meV_per_atom": 65, "magnetic_order": "antiferromagnetic", "kind_of_order_is_decided_in_this_method": false}, "notes_on_the_results": {"notes": ["The remaining notes are on the crystal's structure and ground state.", "The magnetic order is undecided, since the lowest states are too close to rank with confidence. DFT often gives a metal weak moments that the real one lacks, so this one's may not be real."]}, "run_times": {"this_property": ["Our DFT code, r²SCAN single point with Bader charges (14 atoms, 432 k-points, spin-polarised): 2.1 min on 16 vCPUs (AMD EPYC)."]}}